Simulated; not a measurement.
{"step": "CHC(O)CF(O)O* → CHC(O)CFO* + O*", "face": "Cu(111)", "about": "Part of a network of reactions for the thermal atomic layer deposition of Cu on itself. The slab was cut from the crystal at rev-vdW-DF2's lattice (a = 3.608 Å), and is 6.2 Å thick, with its lowest 50% of atoms held. In rev-vdW-DF2's tests of this slab with Cl, CO and an adatom, a finer k-mesh than the energies' moved an energy of adsorption by up to 0.02 eV (1.4%), a wider cell (where the site was the same) by 0.03 eV (2.2%), and more held layers by 0.04 eV (3.0%), where the percentages are of those energies' mean size.", "method": "Plane-wave PAW DFT in our DFT code. rev-vdW-DF2 made the structures and vibrations, from starts that learned potentials proposed, and r²SCAN+rVV10, optB88-vdW and RPBE are single points on those structures. optB88-vdW is close kin to rev-vdW-DF2, so their agreement shows little, and RPBE has no dispersion, so it binds large fragments too weakly. A star marks what is adsorbed. Each fragment is alone in its cell on a clean face, where a film that grows is crowded and rough. Energies are electronic, with no zero-point energy unless they say so. The slab is Cu64, with its lowest 32 atoms held, in a cell of 0.90 nm² by 22.5 Å, with a dipole correction. Its k-mesh is 2×2 shifted for structures and 4×4 shifted for energies, which are extrapolated from a Gaussian smearing of 0.2 eV. Each energy had a search for lower electronic states. rev-vdW-DF2's also tested for a magnet, and the other methods have spin only where it found one. Wavenumbers are with the slab held still, so by the reduced mass the stretch of a bond to one of its atoms is too low, by up to about half where that atom is much the lighter. Reactants and products are each at their lowest found, and apart, from runs that aren't among those timed here. Atoms count as bonded within 1.22 times the sum of their covalent radii plus 0.1 Å, and hollows of different stacking aren't told apart.", "search": "The learned potential PET-MAD began 18 scans and 40 guesses with the bonds half made, and refined the lowest, which it also tried at 24 other places. Another learned potential climbed from 32 copies of the lowest tops. DFT tried 3 of the lowest paths, and a lower one may exist. Moves between sites and conformers are taken to be faster than the step. One calculator jumped between all these structures, which is the likely cause of any warning on its trajectory's energy.", "known_errors": ["Against 15 barriers of small molecules on Ru, Rh, Ir and NiAl, derived from measurements (three are those of functionals that match molecular beams, one of them RPBE), the mean absolute error was 0.41 eV (46% of the mean size) in rev-vdW-DF2, 0.50 (55%) in r²SCAN+rVV10, 0.35 (39%) in optB88-vdW and 0.16 (18%) in RPBE. On average rev-vdW-DF2 put the 7 from the gas 0.56 eV (77%) too low, the 5 splittings on the surface 0.29 eV (31%) too low and the 3 recombinations 0.28 eV (22%) too high. In rev-vdW-DF2, 29 differences between them of over 0.2 eV (0.87 on average) were 58% off, and 86% had the right sign. So rev-vdW-DF2 missed our pass mark (0.2 eV and 25%, with differences under 50% off and 85% right in sign). RPBE met it. Trends between faces are barely tested. No measured case had a halogen, a precursor or a large ligand, or was on Mo or a silicide.", "A random 162 steps were searched again on PET-MAD alone, about three times as hard and from another seed. In rev-vdW-DF2 its top was over 0.1 eV lower (about 14% of a typical barrier) in 24, and that much higher in 11. Only 10 of the lower ones were converged saddles that lead to the products, and those were at most 0.5 eV lower.", "As a test of the program alone, VASP made r²SCAN+rVV10 single points on the same structures for 1099 steps of smaller fragments without spin. Its barriers differed from our DFT code's by a mean 0.004 eV (0.6% of their mean size), and by at most 0.03."], "outcome": "The top is a saddle that was converged on DFT's forces, with a negative curvature along its mode. DFT relaxations from its two sides gave the structures before and after it. Those could stop at 0.05 eV/Å, so either may be a shelf and no true minimum.", "top_above_the_reactants_eV": {"rev-vdW-DF2": 0.29, "r²SCAN+rVV10": 0.35, "optB88-vdW": 0.28, "RPBE": 0.21, "range": "0.14 eV, 50% of their mean size (0.07 eV without RPBE)"}, "reaction_energy_eV": {"rev-vdW-DF2": -0.53, "r²SCAN+rVV10": -0.47, "optB88-vdW": -0.55, "RPBE": -0.87, "range": "0.40 eV, 66% of their mean size (0.08 eV without RPBE)", "signs": "agree"}, "rates": {"about": "By transition-state theory, at kT/h over the highest in free energy of the top and the two sides, with no tunnelling, diffusion or count of equivalent paths. Where two fragments meet, a constant is per site, and is to be multiplied by both coverages. The adsorbate's atoms vibrate harmonically on a rigid slab, with imaginary modes and those under 50 cm⁻¹ raised to that, which understates the entropy of what is loosely bound.", "°C": [200, 300, 400], "forward": {"rev-vdW-DF2_zero_point_change_to_the_top_eV": -0.03, "rev-vdW-DF2_prefactor_over_the_top_at_300_°C_per_s": "7.4e+12", "log10_rate_constant_per_s": {"rev-vdW-DF2": [10.0, 10.6, 10.9], "r²SCAN+rVV10": [9.3, 10.0, 10.5], "optB88-vdW": [10.1, 10.6, 11.0], "RPBE": [10.9, 11.3, 11.6], "range": [1.6, 1.3, 1.1], "range_without_RPBE": [0.8, 0.6, 0.5]}}, "backward": {"rev-vdW-DF2_zero_point_change_to_the_top_eV": -0.05, "rev-vdW-DF2_prefactor_over_the_top_at_300_°C_per_s": "1.0e+12", "log10_rate_constant_per_s": {"rev-vdW-DF2": [3.8, 5.2, 6.3], "r²SCAN+rVV10": [3.7, 5.2, 6.2], "optB88-vdW": [3.6, 5.1, 6.1], "RPBE": [1.0, 2.9, 4.3], "range": [2.8, 2.3, 2.0], "range_without_RPBE": [0.2, 0.1, 0.2]}}}, "in_rev-vdW-DF2": {"apart": {"CHC(O)CF(O)O*": "C to 2 Cu; O to 3 Cu; O to 2 Cu", "CHC(O)CFO*": "C to 3 Cu; O to 1 Cu", "O*": "O to 3 Cu"}, "along_the_path": {"before": {"eV_against_the_top_on_the_structures_mesh": -0.18, "parting_C5–O7_Å": 1.44, "bonded": "C to 3 Cu; O to 1 Cu; O to 2 Cu"}, "top": {"eV_against_the_top_on_the_structures_mesh": 0.0, "parting_C5–O7_Å": 1.86, "bonded": "C to 3 Cu; O to 1 Cu; O to 3 Cu"}, "after": {"eV_against_the_top_on_the_structures_mesh": -0.17, "parting_C5–O7_Å": 2.74, "bonded": "C to 3 Cu; O to 1 Cu; O to 3 Cu"}}, "at_the_top": {"bonds_to_the_slab_Å": {"C1–Cu(s)": [1.98, 2.1, 2.11], "O6–Cu(s)": [1.99], "O7–Cu(s)": [1.92, 1.97, 1.98]}, "own_bonds_Å": {"C1–H2": 1.12, "C1–C3": 1.48, "C3–O4": 1.22, "C3–C5": 1.55, "C5–O6": 1.26, "C5–F8": 1.34}, "bader_charge_e": -1.66, "bader_charges_e": {"C1": -0.5, "H2": 0.05, "C3": 0.99, "O4": -1.03, "C5": 1.55, "O6": -1.16, "O7": -0.95, "F8": -0.62}, "work_function_eV": {"clean": 5.02, "with_it": 6.21}, "d_band_centre_of_the_bonded_atoms_when_clean_eV": -2.44, "largest_move_of_a_slab_atom_Å": 0.15, "wavenumbers_cm-1": "268i 53 96 118 193 228 244 261 307 355 416 429 458 568 630 653 718 774 1034 1140 1197 1421 1620 2776", "structure_Å": "C1 0.00 0.00 1.49; H2 0.63 -0.83 1.91; C3 -0.20 0.90 2.65; O4 0.31 0.69 3.74; C5 -1.12 2.13 2.49; O6 -2.28 2.02 2.01; O7 -0.12 3.02 1.21; F8 -0.99 2.98 3.52; Cu(s) -1.28 -0.66 0.13; Cu(s) 1.36 -0.62 0.02; Cu(s) 0.12 1.48 0.00; Cu(s) -2.58 1.58 0.09; Cu(s) -1.31 3.89 -0.02; Cu(s) 1.35 3.81 0.14"}}, "run_times": ["a search for a fragment's poses with the learned potential PET-MAD (72 atoms): 712 s on 16 vCPUs (AMD EPYC).", "a search for a step's saddles with the learned potential PET-MAD (72 atoms): 603 s on 16 vCPUs (AMD EPYC).", "rev-vdW-DF2 search for a saddle and its ends in our DFT code, with the learned potential PET-MAD choosing the steps (72 atoms): 596 s on 16 vCPUs (AMD EPYC).", "rev-vdW-DF2 relaxation of a slab in our DFT code (64 atoms): 33 s on 16 vCPUs (AMD EPYC).", "rev-vdW-DF2 single point on a slab in our DFT code, with a search for lower electronic states, 3 runs (64 to 72 atoms): 61 to 511 s each on 16 vCPUs (AMD EPYC, Intel Xeon).", "r²SCAN+rVV10 single point on a slab in our DFT code, with a search for lower electronic states, 2 runs (64 to 72 atoms): 156 to 196 s each on 16 vCPUs (AMD EPYC).", "optB88-vdW single point on a slab in our DFT code, with a search for lower electronic states, 2 runs (64 to 72 atoms): 51 to 62 s each on 16 vCPUs (AMD EPYC).", "RPBE single point on a slab in our DFT code, with a search for lower electronic states, 2 runs (64 to 72 atoms): 42 to 50 s each on 16 vCPUs (AMD EPYC).", "searches for saddles and their ends with a learned potential, and not DFT (72 atoms): 13 s on one shared H100.", "rev-vdW-DF2 force constants of an adsorbate by finite differences in our DFT code, 2 runs (72 atoms): 322 to 1,107 s each on 16 vCPUs (AMD EPYC, Intel Xeon)."]}